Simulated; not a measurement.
{"formula": "CaMgTi2O6", "space_group": "C2/c", "property": "electric field gradients and quadrupole couplings", "method": {"name": "r²SCAN", "program": "dft", "known_error": "In our tests on 74 crystals, 83 quadrupole couplings of various elements lay typically 10% from the measured ones, and within 25% four times in five, though small ones can be far off."}, "notes": ["The gradients are for atoms at rest. Vzz is the tensor's principal value of largest size. A coupling is the size of eQVzz/h, for the isotope's tabulated quadrupole moment Q (Stone, IAEA, INDC(NDS)-0833, 2021). A site's number counts its element's sites in the structure's order.", "The remaining notes are on the crystal's structure and ground state.", "In a wide-gap oxide of Ti, V, Nb, Ta, Mo or W, the gap in r²SCAN is typically 0 to 15% below the measured edge of absorption, by our tests."], "values": {"sites": {"Ca": {"Vzz_1e21_V_per_m2": 3.82, "asymmetry": 0.4, "isotope": "43Ca", "quadrupole_coupling_size_MHz": 3.77, "highest_NQR_line_MHz": 0.795}, "Mg": {"Vzz_1e21_V_per_m2": -2.36, "asymmetry": 0.05, "isotope": "25Mg", "quadrupole_coupling_size_MHz": 11.4, "highest_NQR_line_MHz": 3.41}, "Ti": {"Vzz_1e21_V_per_m2": -2.36, "asymmetry": 0.37, "Vzz_axis": "at 21° to its shortest bond (to O)", "isotope": "49Ti", "quadrupole_coupling_size_MHz": 14.1, "highest_NQR_line_MHz": 2.98}, "O1": {"Vzz_1e21_V_per_m2": -1.92, "asymmetry": 0.68, "isotope": "17O", "quadrupole_coupling_size_MHz": 1.19, "highest_NQR_line_MHz": 0.332}, "O2": {"Vzz_1e21_V_per_m2": 1.91, "asymmetry": 0.72, "isotope": "17O", "quadrupole_coupling_size_MHz": 1.18, "highest_NQR_line_MHz": 0.328}, "O3": {"Vzz_1e21_V_per_m2": 0.64, "asymmetry": 0.39, "isotope": "17O", "quadrupole_coupling_size_MHz": 0.398, "highest_NQR_line_MHz": 0.116}}}, "structure": {"cell": {"a": 9.276, "b": 10.611, "c": 6.157, "beta": 114.93}, "sites": [["Ca", "4e", 0, 0.103, 0.25], ["Mg", "4e", 0, 0.8011, 0.25], ["Ti", "8f", 0.1515, 0.4192, 0.1875], ["O", "8f", 0.1039, 0.2624, 0.0785], ["O", "8f", 0.1171, 0.4524, 0.4616], ["O", "8f", 0.1324, 0.0757, 0.6753]], "relaxed_in": "r²SCAN", "starting_structure": "a calculated one from the Alexandria database"}, "ground_state": {"method": "r²SCAN", "program": "dft", "energy_above_hull_meV_per_atom": 91, "magnetic_order": "none"}, "run_times": {"this_property": ["r²SCAN single point with electric field gradients (20 atoms, 144 k-points): 9 s on 16 vCPUs (AMD EPYC)."]}}